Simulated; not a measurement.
{"formula": "K3NpSi2O8", "space_group": "C2/m", "property": "band gap", "method": {"name": "HSE06, without phonons or spin–orbit coupling", "program": "dft", "known_error": "We have no test on such magnets, and in our tests on four magnetic dioxides of actinides HSE06 missed the measured gap by 0.3 eV on average."}, "notes": ["The least direct gap is taken within one spin.", "Spin–orbit coupling, which is left out, splits a partly filled f shell, and may change this gap markedly.", "Coordinates of k are in the reciprocal axes of the conventional cell.", "The remaining notes are on the crystal's structure and ground state.", "A partly filled 5f shell has several states in r²SCAN, and a calculation can end in one that is up to 0.1 eV per atom above the lowest, with another gap and another ranking of the magnetic orders. An order of the 5f electrons can distort a crystal far more here than it really does: in our tests it strained a cubic one by 3.5%.", "The ground state's moments on neptunium are the spins alone, without the orbital moments that spin–orbit coupling brings. The real moments on neptunium, and their order, may be quite different, or they may vanish.", "r²SCAN puts the filled 5f levels of neptunium too high and the empty ones too low, so the real gap may be much wider than r²SCAN's, as it was by 1.5 to 2 eV in our tests of three dioxides.", "r²SCAN can choose the wrong magnetic order, or give one to a crystal that really has none."], "caution": "The crystal's structure or ground state is in some doubt; see the notes after the results.", "values": {"band_gap_eV": 3.15, "gap_type": "indirect", "valence_top_at": "Γ", "conduction_bottom_at": "zone-boundary point k = (1, 0, −0.5)", "least_direct_gap_eV": 3.21, "least_direct_gap_at": "Γ", "band_gap_with_spin_orbit_eV": null}, "structure": {"cell": {"a": 9.284, "b": 5.664, "c": 8.102, "beta": 90.55}, "sites": [["K", "2a", 0, 0, 0], ["K", "4i", 0.3084, 0, 0.2052], ["Np", "2c", 0, 0, 0.5], ["Si", "4i", 0.3437, 0, 0.7124], ["O", "4i", 0.2177, 0, 0.5647], ["O", "4i", 0.2712, 0, 0.8879], ["O", "8j", 0.0533, 0.2657, 0.3148]], "relaxed_in": "r²SCAN", "starting_structure": "a calculated one from the Alexandria database"}, "ground_state": {"method": "r²SCAN", "program": "dft", "energy_above_hull_meV_per_atom": 44, "band_gap_eV": 1.22, "band_gap_with_spin_orbit_eV": 1.02, "magnetic_order": "ferromagnetic", "kind_of_order_is_decided_in_this_method": false}, "notes_on_the_results": {"notes": ["Both edges belong to the majority spin.", "HSE06 with spin–orbit coupling isn't set up here for magnets. The change that the coupling makes in r²SCAN would leave a gap of 2.95 eV, but what it does to this partly filled shell there needn't hold in HSE06.", "The remaining notes are on the crystal's structure and ground state.", "The crystal's relaxation moved far from the starting structure.", "The crystal's relaxation began in space group P-3m1 with 14 atoms in the primitive cell, and didn't keep that symmetry.", "The magnetic order is undecided, since the lowest states are too close to rank with confidence."]}, "run_times": {"this_property": ["HSE06 single point with band energies, 2 runs (14 atoms, 36 k-points, bands at 4 k-points, spin-polarised): 1.8 to 3.3 min each on 16 vCPUs (Intel Xeon).", "PBEsol+U single point, 2 runs (14 atoms, 18 k-points, spin-polarised): 13 to 17 s each on 4 vCPUs (Intel Xeon).", "PBEsol+U search for the lowest filling of the orbitals (14 atoms, 18 k-points, spin-polarised, light settings): 39 s on 4 vCPUs (Intel Xeon).", "Together these used 86 vCPU-minutes."]}}